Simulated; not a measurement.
{"formula": "Hf2TaN4", "space_group": "Fd-3m", "property": "band gap", "method": {"name": "HSE06, without phonons or spin–orbit coupling, but for the values that name the coupling", "program": "dft", "known_error": "In our tests HSE06 closed several narrow gaps, of up to 0.3 eV, and an optical one of 0.75 eV. A zero can also be false where the real crystal has a lower symmetry."}, "notes": ["The calculation keeps the crystal's symmetry, so it could miss a gap that needs orbitals or charges to order, or atoms to pair."], "values": {"band_gap_eV": 0.0, "band_gap_with_spin_orbit_eV": 0.0}, "structure": {"origin_choice": 2, "cell": {"a": 8.93}, "sites": [["Hf", "16c", 0, 0, 0], ["Ta", "8b", 0.375, 0.375, 0.375], ["N", "32e", 0.2471, 0.2471, 0.2471]], "relaxed_in": "r²SCAN", "starting_structure": "a calculated one from the Alexandria database"}, "ground_state": {"method": "r²SCAN", "program": "dft", "energy_above_hull_meV_per_atom": 104, "band_gap_eV": 0.0, "band_gap_with_spin_orbit_eV": 0.0, "magnetic_order": "none"}, "notes_on_the_results": {"notes": ["When HSE06 is made self-consistent with spin–orbit coupling, there is still no gap."]}, "run_times": {"this_property": ["HSE06 single point with band energies (14 atoms, 5×5×5 k-mesh, bands at 6 k-points): 2.9 min on 16 vCPUs (AMD EPYC).", "HSE06 single point (14 atoms, 5×5×5 k-mesh): 21 s on 16 vCPUs (Intel Xeon 6975P-C).", "r²SCAN+SOC single point with band energies (14 atoms, 6×6×6 k-mesh, with a search for the band edges over many further k-points): 10 s on 16 vCPUs (AMD EPYC).", "HSE06+SOC single point with band energies (14 atoms, 5×5×5 k-mesh, bands at 1 k-point): 2.0 min on 32 vCPUs (AMD EPYC).", "Together these used 2.0 vCPU-hours."]}}